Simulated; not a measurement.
{"formula": "CsB3O5", "space_group": "P2_12_12_1", "property": "Seebeck coefficient against doping and temperature", "of": {"carriers": "electrons"}, "method": {"name": "Boltzmann equation at a constant relaxation time, on r²SCAN's bands with spin–orbit coupling", "program": "The DFT code and BoltzTraP2 26.3.1", "known_error": "In our only tests with gaps over 1 eV in r²SCAN, on three oxides and TiCoSb, whose gaps reach 2.2 eV, it fell short of all 14 measured coefficients, typically by a third. Our checks add no k-points between the lines that a note describes, so a value can occasionally be off by several times what they show, above all where many bands cross near an edge, as in a supercell."}, "notes": ["Each mass is that of one parabolic band with as many electrons and the same conductivity or Seebeck coefficient.", "The values without an axis are for grains of all orientations side by side.", "While one sign of carrier conducts, the coefficient depends on how the relaxation time changes with energy, and not on its length. The second set of values has scattering in proportion to the density of states, which in doped crystals missed measurements by more, nearly always falling short, and sometimes had the wrong sign.", "The highest power factor is sought among the dopings of 10¹⁷ to 10²¹ per cm³ that give the coefficient the carriers' own sign, and leave the Fermi level within 0.5 eV of the gap.", "Doping only moves the Fermi level in the static crystal's bands, which is crude at 10²¹ per cm³. Phonon drag and polarons are left out, and whether the crystal can be so doped or so heated isn't calculated.", "The remaining notes are on the crystal's structure and ground state.", "The gap in r²SCAN is typically 20 to 30% too narrow, by our tests."], "caution": "Some of these results are doubtful; see the notes after them.", "structure": {"cell": {"a": 6.047, "b": 8.48, "c": 9.599}, "sites": [["Cs", "4a", 0.0072, 0.2359, 0.1326], ["B", "4a", 0.0306, 0.9255, 0.8038], ["B", "4a", 0.071, 0.1472, 0.6445], ["B", "4a", 0.2364, 0.6275, 0.033], ["O", "4a", 0.0447, 0.7697, 0.7745], ["O", "4a", 0.0891, 0.5619, 0.944], ["O", "4a", 0.1277, 0.4804, 0.6026], ["O", "4a", 0.1682, 0.03, 0.7387], ["O", "4a", 0.2502, 0.2159, 0.5608]], "relaxed_in": "r²SCAN", "starting_structure": "a measured one from the Crystallography Open Database"}, "values": {"net_doping_per_cm3": [1e+18, 1e+19, 1e+20, 1e+21], "seebeck_coefficient_microvolt_per_K": {"300 K": [-416, -224, -75, null], "600 K": [-507, -311, -134, null], "900 K": [-560, -363, -177, null]}, "seebeck_coefficient_with_scattering_by_density_of_states_microvolt_per_K": {"300 K": [-371, -182, -48, null], "600 K": [-458, -264, -94, null], "900 K": [-509, -313, -131, null]}, "seebeck_coefficient_by_axis_microvolt_per_K": {"a": {"300 K": [-416, -224, -74, null], "600 K": [-506, -310, -133, null], "900 K": [-559, -362, -176, null]}, "b": {"300 K": [-417, -225, -75, null], "600 K": [-508, -312, -135, null], "900 K": [-562, -364, -179, null]}, "c": {"300 K": [-416, -224, -75, null], "600 K": [-507, -311, -134, null], "900 K": [-560, -363, -177, null]}}, "conductivity_over_relaxation_time_1e18_per_ohm_m_s": {"300 K": [0.05, 0.5, 4.8, null], "600 K": [0.049, 0.49, 4.7, null], "900 K": [0.047, 0.47, 4.5, null]}, "conductivity_over_relaxation_time_by_axis_1e18_per_ohm_m_s": {"a": {"300 K": [0.047, 0.46, 4.4, null], "600 K": [0.045, 0.45, 4.3, null], "900 K": [0.043, 0.43, 4.1, null]}, "b": {"300 K": [0.05, 0.5, 4.8, null], "600 K": [0.049, 0.48, 4.7, null], "900 K": [0.047, 0.47, 4.6, null]}, "c": {"300 K": [0.055, 0.54, 5.2, null], "600 K": [0.053, 0.52, 5.1, null], "900 K": [0.051, 0.51, 4.9, null]}}, "fermi_level_above_the_conduction_band_bottom_eV": {"300 K": [-0.06, 0.01, 0.13, null], "600 K": [-0.18, -0.05, 0.12, null], "900 K": [-0.31, -0.13, 0.09, null]}, "conductivity_mass_in_electron_masses": {"300 K": [0.56, 0.56, 0.59, null], "600 K": [0.58, 0.58, 0.6, null], "900 K": [0.6, 0.6, 0.62, null]}, "seebeck_mass_in_electron_masses": {"300 K": [0.55, 0.55, 0.56, null], "600 K": [0.55, 0.55, 0.56, null], "900 K": [0.56, 0.56, 0.56, null]}, "highest_power_factor_over_relaxation_time_1e10_W_per_m_K2_s": {"300 K": 3.1, "600 K": 8.4, "900 K": 15}, "doping_at_that_power_factor_per_cm3": {"300 K": 3e+19, "600 K": 1e+20, "900 K": 2e+20}, "seebeck_coefficient_at_that_power_factor_microvolt_per_K": {"300 K": -135, "600 K": -136, "900 K": -140}, "gap_of_these_bands_eV": 6.13}, "ground_state": {"method": "r²SCAN", "program": "dft", "energy_above_hull_meV_per_atom": 0, "magnetic_order": "none"}, "notes_on_the_results": {"notes": ["The bands have a gap of 6.13 eV, against a gap of 6.13 eV without spin–orbit coupling.", "Within 0.3 eV of their bottom, the conduction bands have minima at Γ (one valley).", "The sums count the calculated bands' states within 1.2 eV of the band edges, with BoltzTraP2's limit on the Fermi function's argument (fd._FD_XMAX) set to 60. For the second set, our script finds the mean squared velocity at each energy in bins of 0.005 meV, on up to eight randomly shifted k-meshes.", "BoltzTraP2 interpolated the bands from 414 k-points that symmetry leaves distinct, and misses further points near the edges by about 1 meV. The crystal's lattice planes lie up to 9.6 Å apart, so each k-point near a band edge was put on a line of 16 across the zone, at right angles to those planes. As a check, the sums were repeated with lines of half as many, and with a Fourier series that is smoother from one line to the next, each time with other random shifts. That changes the given tables of Seebeck coefficients and conductivities by 2% or less, with a coefficient's size taken as at least 86 μV/K and at most 500.", "A null Seebeck coefficient at one doping is where the Fermi level would lie over 0.5 eV beyond the gap, which wasn't calculated."]}, "run_times": {"this_property": ["r²SCAN+SOC single point with band energies, 3 runs (36 atoms, 24 k-points): from 81 s (bands at 24 k-points) to 2.2 min (bands at 31 k-points) on 16 vCPUs (Intel Xeon), summing to 5.0 min.", "r²SCAN+SOC single point with band energies, 2 runs (36 atoms, 24 k-points, bands at 167 k-points): 3.4 to 6.4 min each on 16 vCPUs (Intel Xeon).", "BoltzTraP2, band interpolation and Boltzmann transport, 3 runs (36 atoms, 44 bands): from 26 s (220 irreducible k-points) to 35 s (414 irreducible k-points) on 4 vCPUs (AMD EPYC), summing to 90 s.", "BoltzTraP2, band interpolation and search for valleys (36 atoms, 44 bands, 86 irreducible k-points): 2 s on 4 vCPUs (AMD EPYC).", "Together these used 4.0 vCPU-hours."]}}